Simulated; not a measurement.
{"formula": "Ca4SbI5", "space_group": "C2/m", "property": "refractive index and optical absorption", "method": {"name": "r²SCAN+rVV10 by independent particles, moved to HSE06's gap, without excitons, local fields, phonons or spin–orbit coupling", "program": "dft", "known_error": "In our tests on 54 crystals with direct gaps over 1.2 eV, it missed the refractive index measured below the gap by 3% on average, while Abbe numbers were about a quarter too high, and absorption near the edge was often only half the measured."}, "notes": ["If p, d or f levels of Sb and I form a band edge, spin–orbit coupling mixes them, which can brighten a weak or forbidden transition, though not one that parity forbids, and can shrink the spread between polarisations.", "The onsets share the error of HSE06's gap. In our tests on 150 semiconductors to which it gave 1 to 4 eV, HSE06 missed the measured gap by 0.3 eV on average, and was up to about 1 eV too narrow in ionic ones.", "Coordinates of k are in the reciprocal axes of the conventional cell.", "The remaining notes are on the crystal's structure and ground state.", "The gap of a halide in r²SCAN+rVV10 is typically 25 to 35% too narrow, by our tests."], "caution": "Some of these results are doubtful; see the notes after them.", "values": {"refractive_index_at_long_wavelengths": 2.15, "electronic_permittivity": 4.61, "refractive_index_at_589_nm": 2.33, "refractive_index_at_589_nm_by_polarisation": {"at 35° from c": 2.27, "at 21° from a": 2.29, "along b": 2.43}, "birefringence_at_long_wavelengths": 0.032, "birefringence_at_589_nm": 0.154, "abbe_number": null, "onset_of_direct_absorption_at_1_per_μm_eV": 2.22, "onset_above_band_gap_eV": 0.05, "onset_of_direct_absorption_at_10_per_μm_eV": 3.31, "direct_absorption_at_589_nm_per_μm": 0, "efficiency_of_an_ideal_solar_cell_0.5_μm_thick_by_direct_absorption_percent": 16.3}, "structure": {"cell": {"a": 19.523, "b": 4.499, "c": 8.879, "beta": 104.1}, "sites": [["Ca", "4i", 0.1616, 0, 0.0948], ["Ca", "4i", 0.4963, 0, 0.7616], ["Sb", "2a", 0, 0, 0], ["I", "2c", 0, 0, 0.5], ["I", "4i", 0.3308, 0, 0.1599], ["I", "4i", 0.3296, 0, 0.6576]], "relaxed_in": "r²SCAN+rVV10", "starting_structure": "a calculated one from the Alexandria database"}, "ground_state": {"method": "r²SCAN+rVV10", "program": "dft", "energy_above_hull_meV_per_atom": 6, "magnetic_order": "none"}, "notes_on_the_results": {"notes": ["Every transition is moved up by 0.41 eV, which makes the least direct gap 2.22 eV, as in HSE06. The band gap in HSE06 is 2.17 eV, and without phonons nothing is absorbed between the two.", "The transition across r²SCAN+rVV10's least direct gap, at the zone-boundary point k = (1, 0, 0), is weak: its Kane energy 2|p|²/m is 0.86 eV, as a mean over polarisations. The first transition at that point whose mean Kane energy is 1 eV or more lies 0.50 eV higher.", "Some polarisation reaches 1 per μm at 2.22 eV, and at 2.95 eV all of them do, a spread of 0.73 eV. The first polarisation lies along b and the last perpendicular to the bc plane, 90° apart.", "Up to 9 eV, the mean ε₂, smoothed by 0.1 eV, has peaks of 3.1 at 3.8 eV and 7.5 at 7.0 eV.", "The mean index rises by 0.1039 from 656 to 486 nm, for an Abbe number of 12.8, which doesn't count, since the crystal absorbs at or near those wavelengths.", "Sunlight (AM1.5G) offers 11.1 mA/cm² above the band gap of 2.17 eV, of which a film 500 nm thick on a mirror, with no reflection at its front, absorbs 9.5. With only the radiative loss of a perfect absorber with that gap, a film's efficiency would be 16.3%.", "Spin–orbit coupling, which is left out, narrows the least direct gap by 0.06 eV, and may move the onsets by as much."]}, "run_times": {"this_property": ["HSE06 single point with band energies (10 atoms, 30 k-points, bands at 5 k-points): 12 s on 16 vCPUs (AMD EPYC).", "r²SCAN+rVV10 single point with independent-particle optics (10 atoms, 60 k-points, 30-point k-mesh for the optics, 154 bands, k·p interpolation between the k-points): 2.0 min on 4 vCPUs (Intel Xeon).", "r²SCAN+rVV10 single point with independent-particle optics (10 atoms, 60 k-points, 1 k-point for the optics, 42 empty bands): 60 s on 4 vCPUs (Intel Xeon).", "Together these used 15 vCPU-minutes."]}}